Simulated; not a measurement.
{"formula": "Cu2MgSnTe4", "space_group": "I-4", "property": "refractive index and optical absorption", "method": {"name": "r²SCAN+rVV10 by independent particles, moved to HSE06's gap, without excitons, local fields, phonons or spin–orbit coupling", "program": "dft", "known_error": "In our tests on 54 crystals with direct gaps over 1.2 eV, it missed the refractive index measured below the gap by 3% on average, while Abbe numbers were about a quarter too high, and absorption near the edge was often only half the measured."}, "notes": ["The onsets share the error of HSE06's gap. In our tests on 80 compounds of Cu or Ag, HSE06 missed the measured gap by 0.35 eV on average, and was usually too narrow.", "The remaining notes are on the crystal's structure and ground state.", "The ground state's two gaps alone don't show whether spin–orbit coupling has inverted the bands.", "r²SCAN+rVV10 puts Cu's and Ag's filled d levels too high, so such a compound's gap is typically 0.6 to 1.1 eV too narrow, and can close.", "With spin–orbit coupling a gap in r²SCAN+rVV10 is usually too narrow, unless the bands are inverted, so it needn't be nearer the real one than the gap without."], "caution": "Some of these results are doubtful; see the notes after them.", "structure": {"cell": {"a": 6.178, "c": 12.358}, "sites": [["Cu", "2a", 0, 0, 0], ["Cu", "2c", 0, 0.5, 0.25], ["Mg", "2b", 0, 0, 0.5], ["Sn", "2d", 0, 0.5, 0.75], ["Te", "8g", 0.2196, 0.2509, 0.1233]], "relaxed_in": "r²SCAN+rVV10", "starting_structure": "a calculated one from the Open Quantum Materials Database"}, "values": {"refractive_index_at_long_wavelengths": 3.35, "electronic_permittivity": 11.2, "refractive_index_at_589_nm": 2.74, "refractive_index_at_589_nm_by_polarisation": {"across c": 2.76, "along c": 2.71}, "birefringence_at_long_wavelengths": 0.081, "birefringence_at_589_nm": 0.045, "abbe_number": null, "onset_of_direct_absorption_at_1_per_μm_eV": 0.82, "onset_above_band_gap_eV": 0.1, "onset_of_direct_absorption_at_10_per_μm_eV": 1.43, "direct_absorption_at_589_nm_per_μm": 24, "efficiency_of_an_ideal_solar_cell_0.5_μm_thick_by_direct_absorption_percent": 21.2}, "ground_state": {"method": "r²SCAN+rVV10", "program": "dft", "energy_above_hull_meV_per_atom": 30, "magnetic_order": "none"}, "notes_on_the_results": {"notes": ["Every transition is moved up by 0.52 eV, which makes the least direct gap 0.80 eV, as in HSE06. The band gap in HSE06 is 0.71 eV, and without phonons nothing is absorbed between the two.", "The transition across r²SCAN+rVV10's least direct gap, at Γ, is allowed: its Kane energy 2|p|²/m is 4.68 eV, as a mean over polarisations (4.8 across c and 4.3 along c). That is summed over the 3 transitions within about 0.03 eV of the lowest.", "The polarisations' onsets lie close together: their spread, from where one reaches 1 per μm to where all do, is 0.02 eV.", "Up to 8 eV, the mean ε₂, smoothed, has peaks of 11 at 1.7 eV, 10 at 4.7 eV and 11 at 6.2 eV.", "Light of 589 nm lies above the direct gap, so the index there is the real part of a complex one, which we haven't tested and which can change fast with the wavelength. The mean index doesn't rise from 656 nm to 486, where it is 2.90 and 2.69, so it has no Abbe number.", "Sunlight (AM1.5G) offers 60.0 mA/cm² above the band gap of 0.71 eV, of which a film 500 nm thick on a mirror, with no reflection at its front, absorbs 53.3 by direct transitions. With only the radiative loss of a perfect absorber with that gap, a film's efficiency would be 21.2%. That is as uncertain as the absorption near the edge.", "The shift exceeds the gap that it corrects, so the strength of the absorption near the edge is uncertain.", "Spin–orbit coupling, which is left out, narrows the least direct gap by 0.24 eV, and may move the onsets by as much. A solar cell's efficiency could be far from this one."]}, "run_times": {"this_property": ["HSE06 single point with band energies, 2 runs (8 atoms, 75 k-points, bands at 3 k-points): 32 to 40 s each on 16 vCPUs (AMD EPYC).", "HSE06 single point (8 atoms, 75 k-points): 53 s on 16 vCPUs (AMD EPYC).", "r²SCAN+rVV10 single point with independent-particle optics, 2 runs (8 atoms, 128 k-points): 54 s (1 k-point for the optics, 11 empty bands) and 3.8 min (42 empty bands) on 4 vCPUs (AMD EPYC).", "Together these used 52 vCPU-minutes."]}}